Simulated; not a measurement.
{"formula": "PdBe12", "space_group": "I4/mmm", "property": "optical response and colour of a metal", "method": {"name": "r²SCAN", "program": "dft", "known_error": "In our tests on 21 metals, its reflectance near 633 nm missed the measured one by 4 percentage points in the median, but by 19 to 28 in copper, TiN and AuAl₂, and in an earlier test by 38 in VN."}, "notes": ["The spectrum is that of independent particles, without local fields or spin–orbit coupling. The free electrons' damping isn't calculated, but taken as 0.1 eV. The transitions between bands are smeared by 0.1 eV, and their lifetimes, which would smooth peaks and dips, are left out.", "A reflectance is a flat surface's at normal incidence, and the colour is that of its mirror reflection in daylight. They and ε are means over polarisations. The film is free-standing and has that mean ε, and the sunlight is AM1.5G. The sphere is far smaller than the wavelength, and a value for a range is a mean over photon energy. The dip is the lowest clear local minimum from 390 to 750 nm, and its place is only rough.", "The lowest plasmon is taken as the first energy at which ε₁ rises through zero with an ε₂ under 2, or under 5 if that zero is sharp. The strongest peak of energy loss can lie far higher. Over 8 eV ε₁ often grazes zero, so the plasmon can be many eV wide, and another zero could have counted. Its energy hasn't been tested against measurement."], "structure": {"cell": {"a": 7.256, "c": 4.182}, "sites": [["Pd", "2a", 0, 0, 0], ["Be", "8f", 0.25, 0.25, 0.25], ["Be", "8i", 0.3489, 0, 0], ["Be", "8j", 0.2758, 0.5, 0]], "relaxed_in": "r²SCAN", "starting_structure": "a calculated one from the Materials Project"}, "values": {"unscreened_plasma_energy_of_free_electrons_eV": 4.03, "least_unscreened_plasma_energy_over_polarisations_eV": 3.68, "polarisation_of_plasmon_and_onset": "along c", "lowest_plasmon_eV": 19.36, "interband_onset_eV": null, "reflectance_percent": {"450 nm": 49, "550 nm": 42, "633 nm": 49, "650 nm": 49}, "permittivity_at_633_nm": {"ε1": 4.7, "ε2": 18}, "dip_in_reflectance": {"wavelength_nm": 530, "reflectance_percent": 42}, "interband_ε2": {"0.5 eV": 37, "0.75 eV": 35, "1 eV": 27, "1.25 eV": 23, "1.5 eV": 21, "2 eV": 17, "3 eV": 23, "5 eV": 8.7}, "colour_CIELAB": {"L*": 72, "a*": 7, "b*": -4, "C*": 8}, "sunlight_absorbed_by_an_opaque_piece_percent": 47, "daylight_through_a_10_nm_film_percent": 29, "width_of_hyperbolic_range_eV": 0.0, "absorption_of_a_small_sphere_in_water_um2_per_um3": {"400 to 700 nm": 11, "700 to 1350 nm": 5.8}, "mean_interband_ε2_from_800_to_2500_nm": 28}, "ground_state": {"method": "r²SCAN", "program": "dft", "energy_above_hull_meV_per_atom": 88, "magnetic_order": "none"}, "notes_on_the_results": {"notes": ["The free electrons' plasma energy is 4.03 eV (3.7 across c and 4.7 along c). The plasmon is given for light polarised along c, where the crystal conducts best. That polarisation's ε₁ first rises through zero at 1.07 eV, but with an ε₂ of 19 that is too damped to count as a plasmon. The lowest zero that is sharp, or has little loss, is the plasmon at 19.36 eV.", "Up to 8 eV, the mean ε₂ of the transitions between bands has local peaks of 38 at 0.6 eV and 23 at 3.0 eV. For light polarised along c, the ε₂ of the transitions between bands is already over 1 at 0.3 eV, the lowest energy that is looked at, so no onset is given. A clear window, in which it stays under 1 just above the plasmon, is looked for only where the plasmon lies under 5 eV.", "At 633 nm, depending on the polarisation, it reflects 48% across c and 51% along c, a contrast of 3 points.", "Between 0.5 and 5 eV, a small sphere of it in water absorbs with its most prominent peak at 2.16 eV, where its cross-section for each volume is 12 μm² per μm³ and ε is 4.1 + 12i for the polarisation that absorbs most. By 5 eV that cross-section has risen further, to 61. The sphere's plasmon needs ε₁ near −3.5 and a small ε₂.", "From 3.04 eV to 3.76 eV, ε₁ is negative for one polarisation and positive for another. But to count as hyperbolic it has to be larger in size than ε₂ in both, and no such range is 0.05 eV wide. Within that stretch it comes nearest at 3.33 eV, where ε is 2.9 + 21i across c and −3.0 + 22i along c."]}, "run_times": {"this_property": ["r²SCAN single point with independent-particle optics (13 atoms, 648 k-points, 45 empty bands): 4.9 min on 4 vCPUs (AMD EPYC)."]}}